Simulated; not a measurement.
{"formula": "ZrTi2AgN", "space_group": "P4/mmm", "property": "relaxed structure and formation energy", "method": {"name": "r²SCAN", "program": "dft", "known_error": "On compounds other than oxides and halides in our tests, it missed measured formation enthalpies by 0.06 eV per atom and volumes by 1.6% on average. Its competing phases and elements may have used any of our builds. Put on one zero, their energies agreed within 0.13 meV per atom in nine of ten, but about one magnetic run in fifty ended in another state."}, "notes": ["A learned potential took the relaxation's first steps, and DFT finished it. No distortion of lower symmetry was looked for, except any that an order of spins or orbitals brings, so the crystal may be unstable against one.", "The hull is built from a list of measured and predicted phases of these elements, in the same method. Most of those were relaxed by a learned potential and then loosely by DFT, which in a few left the potential's cell as it was.", "In our tests the cohesive energies of 22 transition metals missed by 0.4 eV per atom on average, and a compound carries its elements' errors in proportion.", "The states at the Fermi level are averaged over about 0.1 eV.", "Our list of phases has no other structure of this formula, so none was compared.", "r²SCAN can give a metal moments that are too large, or that the real one lacks, and can choose the wrong order."], "values": {"formation_energy_eV_per_atom": -0.848, "energy_above_hull_meV_per_atom": 75, "cohesive_energy_eV_per_atom": 5.39, "band_gap_eV": 0.0, "states_at_fermi_level_per_eV_per_atom": 0.43, "unenhanced_sommerfeld_coefficient_mJ_per_K2_per_mol_of_atoms": 1.01, "density_g_per_cm3": 6.66, "volume_Å3_per_atom": 15.39, "magnetic_order": "antiferromagnetic", "kind_of_order_is_decided_in_this_method": true, "net_moment_μB_per_formula_unit": 0.0, "dimensions_of_bonding": 3, "is_polar": false, "nearest_neighbours_Å": {"Ti–N": 2.07, "Zr–N": 2.24, "Zr–Ag": 2.93}, "neighbours": {"Zr": "2 N at 2.24 Å (180° apart), 4 Ag at 2.93 Å and 8 Ti at 3.05 Å", "Ti": "2 N at 2.07 Å (180° apart), 4 Ti at 2.93 Å, 4 Zr at 3.05 Å and 4 Ag at 3.05 Å", "Ag": "4 Zr at 2.93 Å and 8 Ti at 3.05 Å [cuboctahedron]", "N": "4 Ti at 2.07 Å and 2 Zr at 2.24 Å [NTi₄Zr₂ octahedron]"}, "lowest_mixture_of_other_formulas": [{"formula": "Ti2N", "space_group": "P4_2/mnm", "share_of_atoms": 0.6, "formation_energy_eV_per_atom": -1.458, "structure_is_from": "the Materials Project"}, {"formula": "ZrAg", "space_group": "P4/nmm", "share_of_atoms": 0.4, "formation_energy_eV_per_atom": -0.123, "structure_is_from": "the Materials Project"}], "energy_above_that_mixture_meV_per_atom": 75}, "structure": {"cell": {"a": 4.144, "c": 4.483}, "sites": [["Zr", "1a", 0, 0, 0], ["Ti", "2e", 0, 0.5, 0.5], ["Ag", "1c", 0.5, 0.5, 0], ["N", "1b", 0, 0, 0.5]], "relaxed_in": "r²SCAN", "before_relaxation": {"source": "a calculated one from the Alexandria database", "space_group": "P4/mmm", "cell": {"a": 4.171, "c": 4.495}, "sites": [["Zr", "1a", 0, 0, 0], ["Ti", "2e", 0, 0.5, 0.5], ["Ag", "1c", 0.5, 0.5, 0], ["N", "1b", 0, 0, 0.5]]}}, "notes_on_the_results": {"notes": ["The formation energy is relative to ω-Zr (lower in r²SCAN than its usual form), ω-Ti (lower in r²SCAN than its usual form), fcc Ag and N₂ molecules."]}, "run_times": {"relaxation_and_ground_state": ["The learned potential PET-MAD, first guess at the structure, which DFT may not use (5 atoms): 12 s on 4 vCPUs (AMD EPYC).", "r²SCAN single point, 12 runs: from 6 s (5 atoms, 588 k-points, light settings) to 61 s (10 atoms, 576 k-points, spin-polarised) on 4 vCPUs, summing to 4.5 min.", "r²SCAN relaxation (5 atoms, 490 k-points, spin-polarised, 4 steps): 15 s on 4 vCPUs (AMD EPYC).", "r²SCAN relaxation, 4 runs (10 atoms, spin-polarised): from 14 s (245 k-points, 3 steps) to 31 s (576 k-points, 4 steps) on 16 vCPUs, summing to 90 s.", "r²SCAN single point with band energies (10 atoms, 576 k-points, bands at 148 k-points, spin-polarised): 20 s on 16 vCPUs (AMD EPYC).", "Together these used 49 vCPU-minutes."]}}